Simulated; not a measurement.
{"formula": "CsLaP4O12", "space_group": "P2_1", "property": "relaxed structure and ground state", "method": {"name": "RPBE", "program": "dft", "in_general": "The crystal is relaxed with density functional theory in a plane-wave PAW code, using RPBE, a GGA functional, with spin. DFT starts from a learned potential's guess (PET-MAD or PET-OMat) where that lies near the starting structure, and from the starting structure too where the guess goes far. A few collinear magnetic orders are tried wherever a moment survives, and the relaxation keeps the starting symmetry unless such an order lowers it. All this is at 0 K, for perfectly ordered crystals, without zero-point energy, spin–orbit coupling, a Hubbard U or long-range dispersion forces."}, "structure": {"cell": {"a": 7.415, "b": 9.545, "c": 9.104, "beta": 99.69}, "sites": [["Cs", "2a", 0.1681, 0.0014, 0.1707], ["La", "2a", 0.2994, 0.8342, 0.6973], ["P", "2a", 0.1482, 0.4588, 0.5422], ["P", "2a", 0.1931, 0.4103, 0.2276], ["P", "2a", 0.414, 0.6121, 0.0777], ["P", "2a", 0.4367, 0.2257, 0.6223], ["O", "2a", 0.0058, 0.8695, 0.8155], ["O", "2a", 0.0375, 0.8905, 0.4925], ["O", "2a", 0.167, 0.5924, 0.6313], ["O", "2a", 0.2285, 0.4888, 0.3896], ["O", "2a", 0.2255, 0.5403, 0.1185], ["O", "2a", 0.2869, 0.347, 0.6373], ["O", "2a", 0.3395, 0.3006, 0.2271], ["O", "2a", 0.3472, 0.085, 0.592], ["O", "2a", 0.3553, 0.6852, 0.932], ["O", "2a", 0.4323, 0.7797, 0.4742], ["O", "2a", 0.4308, 0.0078, 0.905], ["O", "2a", 0.4539, 0.7342, 0.2049]], "relaxed_in": "RPBE", "starting_structure": "a measured one from the Crystallography Open Database", "before_relaxation": {"space_group": "P2_1", "cell": {"a": 7.218, "b": 9.254, "c": 8.864, "beta": 99.38}, "sites": [["Cs", "2a", 0.174, 0, 0.1749], ["La", "2a", 0.2978, 0.8346, 0.6973], ["P", "2a", 0.1474, 0.459, 0.544], ["P", "2a", 0.1946, 0.411, 0.2282], ["P", "2a", 0.4168, 0.6121, 0.0731], ["P", "2a", 0.4393, 0.2267, 0.6251], ["O", "2a", 0.005, 0.8675, 0.8175], ["O", "2a", 0.0374, 0.8892, 0.489], ["O", "2a", 0.1624, 0.5924, 0.6349], ["O", "2a", 0.2231, 0.4913, 0.3886], ["O", "2a", 0.2305, 0.54, 0.117], ["O", "2a", 0.2875, 0.3465, 0.6333], ["O", "2a", 0.3433, 0.3007, 0.2329], ["O", "2a", 0.3521, 0.0841, 0.5941], ["O", "2a", 0.3567, 0.6851, 0.9257], ["O", "2a", 0.423, 0.7828, 0.4651], ["O", "2a", 0.4263, 0.0062, 0.9106], ["O", "2a", 0.4607, 0.7361, 0.1993]]}}, "values": {"volume_Å3_per_atom": 17.64, "density_g_per_cm3": 3.07, "formation_energy_eV_per_atom": -2.32, "band_gap_eV": 4.64, "least_direct_gap_eV": 4.64, "magnetic_order": "none"}, "measured": ["Measured at an unlisted temperature: a = 7.218 Å, b = 9.254 Å, c = 8.864 Å and β = 99.38° (Sun et al., Acta Crystallographica E, 2004; COD 2203259). The relaxed volume is 8.7% larger. In the measured cell, the relaxed fractional coordinates put every atom within 0.10 Å of its measured place."], "notes_on_the_results": {"notes": ["Relaxed CsLaP₄O₁₂: space group P2_1, 36 atoms in the primitive cell, 17.64 Å³ per atom, 3.07 g/cm³", "Neighbours: Cs has 10 O at 3.13 to 3.92 Å [3 more O at 4.10 to 4.22 Å]. La has 8 O at 2.46 to 2.67 Å. P1, P2, P3 and P4 have 4 O at 1.50 to 1.65 Å. O1 has 1 P at 1.51 Å, 1 La at 2.61 Å and 2 Cs at 3.49 and 3.75 Å. O2, O3, O7 and O11 have 1 P at 1.51 Å, 1 La at 2.51 to 2.67 Å and 1 Cs at 3.13 to 3.42 Å. O4 and O6 have 2 P at 1.63 to 1.64 Å (132 to 143° apart). O5 and O12 have 2 P at 1.63 to 1.65 Å (130 to 132° apart) and 1 Cs at 3.30 to 3.61 Å. O8 and O10 have 1 P at 1.50 to 1.51 Å, 1 La at 2.46 to 2.62 Å and 1 Cs at 3.76 to 3.92 Å. O9 has 1 P at 1.50 Å and 1 La at 2.54 Å. The shortest Cs–P distance is 3.82 Å.", "Formation energy: −2.320 eV per atom, from bcc Cs (space group Im-3m), double hcp La (space group P6_3/mmc), black P (space group Cmce; measured enthalpies usually start from red P or else from white P, which lies higher) and O₂ molecules.", "Magnetism: no moments survive from a start with parallel spins.", "Band gap (RPBE): 4.64 eV, direct, at the zone-boundary point k = (0.5, 0, 0). The conduction bands are as low at Γ, to within 0.01 eV. Here k is in the reciprocal axes of the conventional cell."]}, "run_times": {"this_calculation": ["The learned potential PET-MAD, first guess at the structure, which DFT may not use (36 atoms): 20 s on 4 vCPUs (AMD EPYC).", "RPBE single point (36 atoms, 16 k-points, spin-polarised): 62 s on 4 vCPUs (AMD EPYC).", "RPBE single point (36 atoms, 60 k-points): 15 s on 16 vCPUs (AMD EPYC).", "RPBE relaxation (36 atoms, 16 k-points, 10 steps): 69 s on 16 vCPUs (Intel Xeon).", "RPBE single point with band energies, 2 runs (36 atoms, 16 k-points): 23 s (bands at 36 k-points) and 25 s (bands at 70 k-points) on 16 vCPUs (AMD EPYC).", "Together these used 41 vCPU-minutes."]}}